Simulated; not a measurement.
{"material": "amorphous Nb₅₁Ti₂₇La₂₂ oxide", "nominal_atomic_percent": {"La": 7.0, "Nb": 16.22, "O": 68.2, "Ti": 8.59}, "how_its_cells_were_made": "The learned potential PET-MAD-S 1.6 cooled 6 melts of about 101 atoms (starting temperature 3400 to 4400 K) at 75 to 97 K/ps, with its pressure corrected to DFT's, to 45% of their starting temperature, and then to 300 K in a few ps. VASP, in r²SCAN+rVV10 without spin, then relaxed each glass's atoms and volume at 0 K. Springs kept the hot anions from pairing. So fast a quench leaves more disorder than a real glass has, and the composition may really crystallise or unmix.", "cell": "Number 3 of 6. One cell's values scatter about the glass's.", "atoms_in_the_cell": {"La": 8, "Nb": 16, "O": 68, "Ti": 8}, "structure": {"method": "A learned potential's quench, last relaxed in r²SCAN+rVV10 by our DFT code.", "cubic_cell_side_angstrom": 11.144, "positions_angstrom": {"La": [[10.81, 3.34, 3.06], [0.84, 2.83, 7.45], [8.17, 1.35, 0.62], [0.25, 6.3, 10.52], [3.6, 5.22, 9.25], [4.16, 8.79, 1.14], [7.68, 8.33, 6.46], [8.51, 8.62, 11.01]], "Nb": [[11.1, 7.93, 7.5], [4.84, 2.35, 0.37], [2.95, 5.52, 2.19], [0.56, 3.08, 10.85], [7.66, 5.6, 8.96], [2.49, 8.86, 9.47], [9.13, 10.71, 3.33], [0.75, 8.63, 2.01], [5.12, 0.25, 8.78], [5.75, 6.37, 3.47], [3.86, 4.47, 5.96], [5.54, 10.76, 4.28], [5.39, 3.1, 3.32], [9.13, 7.0, 3.46], [9.51, 4.7, 6.22], [11.0, 0.24, 9.77]], "O": [[2.29, 9.94, 2.16], [1.37, 0.76, 6.11], [2.36, 7.33, 2.35], [5.15, 4.42, 7.39], [5.67, 9.46, 5.66], [6.22, 1.91, 2.18], [3.95, 7.55, 9.75], [5.04, 6.59, 1.75], [1.22, 1.65, 9.54], [5.52, 3.3, 5.28], [8.9, 8.75, 4.21], [10.83, 3.55, 5.47], [6.07, 1.46, 7.63], [10.49, 6.68, 6.31], [3.91, 3.02, 10.15], [7.32, 0.06, 4.25], [5.41, 9.85, 2.76], [6.62, 4.55, 2.88], [1.51, 1.19, 3.32], [9.29, 10.73, 10.25], [1.2, 4.31, 9.56], [9.72, 9.36, 7.16], [9.42, 5.31, 4.19], [6.0, 9.85, 8.43], [4.13, 3.51, 1.92], [8.58, 5.62, 10.64], [9.83, 0.21, 5.11], [8.09, 3.41, 6.09], [10.11, 7.54, 9.03], [2.76, 3.01, 5.15], [3.74, 10.19, 9.96], [3.3, 8.92, 7.42], [0.94, 9.94, 8.87], [1.39, 2.39, 1.21], [10.48, 0.82, 7.91], [6.13, 8.67, 10.93], [7.32, 3.78, 8.63], [5.57, 7.4, 7.28], [9.55, 1.24, 2.61], [10.14, 4.4, 7.91], [4.3, 5.03, 3.92], [1.86, 8.38, 0.0], [8.12, 6.69, 1.9], [10.88, 9.94, 2.87], [2.64, 5.42, 0.39], [8.76, 3.58, 1.59], [0.93, 9.36, 6.33], [0.73, 11.02, 0.33], [7.59, 7.74, 8.94], [10.97, 4.47, 0.73], [6.44, 3.63, 0.26], [3.66, 0.92, 1.0], [10.62, 8.17, 0.71], [8.23, 10.28, 1.72], [3.53, 0.47, 7.76], [7.26, 6.83, 4.5], [2.63, 4.24, 7.35], [4.47, 1.3, 4.0], [8.05, 5.96, 7.11], [5.85, 0.98, 10.46], [3.47, 6.31, 6.1], [4.64, 7.6, 4.27], [5.94, 6.0, 9.6], [10.12, 2.03, 10.58], [10.98, 7.31, 3.11], [1.6, 4.71, 3.0], [3.38, 10.58, 5.12], [1.53, 7.27, 8.52]], "Ti": [[4.36, 7.96, 6.17], [2.63, 1.27, 4.66], [1.96, 0.55, 1.55], [6.56, 3.15, 7.04], [10.72, 10.81, 6.49], [2.51, 10.45, 6.67], [5.78, 8.01, 9.31], [7.64, 4.76, 1.09]]}}, "density": {"method": "The volume that VASP's r²SCAN+rVV10 gave after the learned potential's quench.", "known_error": "It was 4% from the measured density (root mean square) in 45 oxide glasses and dense films.", "g_per_cm3": 4.88}, "thermal_conductivity": {"method": "Calculated by the harmonic theory of Allen and Feldman, in r²SCAN+rVV10 without spin, by our plane-wave PAW DFT code. That relaxed the cell's atoms again at its volume, to 0.003 eV/Å, and found its force constants by perturbation theory, at 500 eV and Γ. They were interpolated to 4×4×4 wavevectors, with the long-ranged forces of the Born charges. A mode's diffusivity sums its couplings to the others by the heat flux, and we gave that sum's delta function a Gaussian's standard deviation of 1.1 meV, which is four spacings of the lower half of the modes. The modes have Bose–Einstein statistics, and the structure is frozen at every temperature. Anharmonicity, the long free paths of sound waves, any electrons' heat and a film's interfaces are left out.", "known_error": "It usually reads low, and it failed its check on films. For about 55 bulk oxide glasses at room temperature, it gave a median 0.8 of the measured value, and 0.65 to 1.1 for eight in ten. About a quarter of those were measured as diffusivities, which we multiplied by our own heat capacities. For 19 oxide and nitride films the median was 0.8 too, but that range was 0.5 to 1.6, and it predicted the changes between one laboratory's films no better than assuming none. In–Zn and In–Ga–Zn oxides read 0.45 to 0.75, and no oxide of Hf or Zr could be checked. Other temperatures are nearly unchecked, and the cold values can be much lower still, as Si₃N₄'s was at 100 K.", "at_300_k_w_per_m_k": 0.737, "along_x_y_and_z_at_300_k_w_per_m_k": [0.717, 0.781, 0.712], "by_temperature_w_per_m_k": {"100 K": 0.371, "150 K": 0.508, "200 K": 0.609, "250 K": 0.683, "300 K": 0.737, "400 K": 0.806, "500 K": 0.846, "600 K": 0.871}}, "dielectric_response": {"method": "Perturbation theory in r²SCAN+rVV10 by our DFT code, on a shifted 2×2×2 mesh, with the ions' part from the harmonic modes at Γ. One soft mode can dominate that part in a cell.", "known_error": "These weren't themselves checked against measurements. In 356 oxide cells both constants were a median 2% above those of a method in VASP, whose static constant erred by about 25% against measured oxides. That one was 1.6 to 1.8 times too high for five of nine films with much La or Zr, and only 0.4 to 0.6 of the four highest measured constants, those of Nb₂O₅, SrTa₂O₆, LaLuO₃ and a bismuth borate.", "electronic_dielectric_constant": 4.58, "static_dielectric_constant": 23.4, "mean_born_charges_e": {"La": 4.53, "Nb": 5.86, "O": -2.49, "Ti": 4.92}}, "run_times": ["r²SCAN+rVV10 relaxation, perturbation theory with a field and Allen–Feldman sums in our DFT code (100 atoms): 627 s on 16 vCPUs (AMD EPYC)."]}